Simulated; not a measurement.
{"property": "core-level binding energies and their shifts (XPS)", "surface": "bare 4H-SiC(11-20)", "species": "SiMe3(NMe2) ((dimethylamino)trimethylsilane), after a reaction on the surface. It is split into C4H12NSi (bonded to the surface's C and Si) and CH3 (bonded to the surface's Si). Within the adsorbate 1 Si–C bond opened.", "structure_from": "r²SCAN+rVV10 in our DFT code relaxed it, after a search with a learned potential. That search was for the whole adsorbate and met this product on the way, so other products may lie lower, and the barrier to it wasn't calculated. In that functional it lies at -4.23 eV from the clean slab and the free adsorbate.", "series": ["Core levels of the products of the adsorption of SiMe3(NMe2) on the bare nonpolar faces of hexagonal semiconductors, changing the compound"], "slab": "The slab was cut from the bulk crystal, with 7 atomic layers and a bare, relaxed back. The lowest 3 are held. The best arrangements from annealing with the learned potential PET-MAD-S were at most 0.01 eV lower in DFT. Here its cell has 57 Si, 61 C, 15 H and N in all, on 1.07 nm², which makes 0.93 of the added species per nm².", "definition": "A binding energy is the energy that takes one electron out of that atom's core shell, with the other electrons relaxed and the nuclei held, as in the main line of an X-ray photoelectron spectrum (XPS). It counts from the clean face's vacuum level, with the substrate's own lines held where they are on the clean face, as spectra are aligned in practice. A measured spectrum counts from the sample's Fermi level, and so lies several eV lower, so it's the distances between the lines here, the substrate's included, that compare with one. A shift is this line less the other, so that a positive one is a higher binding energy. Its initial-state part is the change in the depth of the shell's Kohn–Sham level without a hole, and its final-state part is the rest, which is negative where the hole is better screened. Satellites, multiplets and vibrations are left out.", "method": "Plane-wave PAW DFT in VASP 6.6.1, in r²SCAN, HSE06 and PBEsol, all on that one structure, with a cutoff of 450 eV, real-space projectors, Gaussian smearing of 0.05 eV, a shifted 2×2 mesh, and the Coulomb kernel cut off across the vacuum. The PAW files are Si_GW, C, H and N_GW. Each energy is the difference of two self-consistent total energies, with and without the hole (ΔSCF). The hole is spherical and has no spin, and the rest of the core is frozen. The runs have no spin. The electron leaves the slab. Our own classical correction turns the thin slab, with a hole in every cell, into a thick solid with one hole. It treats the hole as a charge in a layered dielectric (after Komsa and Pasquarello, Phys. Rev. Lett. 110, 095505, 2013), whose permittivity is the slab's own answer to a field in r²SCAN. With a hole the bands' fillings are held, with few or no empty bands, so VASP's warnings of too few bands and of their order are expected. The energy is minimised until a step gains under 3 meV, or for at most 16 steps (twice, if those still gain over 30), in PBEsol from the ground state's orbitals, and then in each other functional from the last one's. That aims at the state which grows out of the ground state, though where the hole pulls an empty level down, electrons can drift into it. HSE06 took one point of that mesh, plus r²SCAN's change from there to the whole mesh. Charges are Bader's, from critic2, and count the hole's own. They're only a rough guide to a shift, since a hole makes its atom's basin swell, and the border between two atoms of one element moves easily. So a species' gain of Bader electrons overstates what the hole draws from the slab, most of all where its atom is bonded to the surface. A bond here is a distance within about 0.4 Å of the sum of two covalent radii. For H that is 0.3 Å, so a line's fragment may be named without an H that bridges to the surface.", "scale": "The calculation gives only differences, so each functional is made to match one measured line of each element, which no shift depends on: Si 2p3/2 at 107.1 eV in SiH4 gas (our estimate from the 107.3 eV that Ozaki et al., 2016 give for Si 2p, which we take for the doublet's centre); N 1s at 405.52 eV in NH3 gas (as given by Jana and Herbert, 2023); C 1s at 290.84 eV in CH4 gas (as given by Wang and Chong, 2025).", "known_errors": "Our lab check was on bare and ended faces of Si, Ge, diamond and SiC, small organic molecules on Si and Ge, and bare III–V faces. r²SCAN missed 31 measured shifts between two lines of one element in one sample by 0.12 eV on average, or 25% of their mean size (HSE06 by 0.12 eV and PBEsol by 0.14 eV), and by 0.6 at most, and had the right sign in 24 of the 25 of 0.2 eV or more. It missed 6 distances between lines of unlike elements by 0.17 eV on average, or 0.06% (HSE06 by 0.16 eV and PBEsol by 0.24 eV), and by 0.3 at most. In a change of those from one species or surface to another it missed by 0.23 eV, or 25% of the changes' mean size. That met our own marks. It had no case like this one, with such a species on this sort of substrate, so these values' errors may be larger. On the molecules by which we chose the PAW files, r²SCAN's shifts differed on average from those of all-electron PySCF, whose whole core relaxes, by 0.18 eV for Si (7%; 6 molecules; 0.11 eV in the final-state part alone), 0.04 eV for N (1%; 8 molecules; 0.02 eV in the final-state part alone) and 0.05 eV for C (1%; 10 molecules; 0.03 eV in the final-state part alone). In tests on a few insulators and semiconductors, a line moved by 0.03 eV on average and 0.16 at most with the holes twice as far apart, at the same coverage (21 holes, in PBEsol); by 0.03 eV on average and 0.10 at most with a thicker slab (9 holes, in PBEsol); by 0.01 eV on average and 0.08 at most with a finer k-mesh (15 holes, in PBEsol); by 0.03 eV on average and 0.13 at most with a cutoff of 600 eV and exact projectors (9 holes, in r²SCAN). Between our thin slabs of one compound, the distance of the substrate's own lines from each other varies by up to about 0.4 eV (0.7 in SrTiO₃). No shift of a surface species from a free molecule was checked against measurements, and such a one also has the error of the face's vacuum level. The lines are for this coverage, and include the field of the species in the other cells. In three PBEsol tests outside metals, a quarter of the coverage moved a line by 0.14 to 0.37 eV, or 14 to 27% of the species' change to the vacuum level. A line also depends on its structure: bonds 0.02 Å shorter moved one molecule's Hf 4f by 0.22 eV.", "substrate": {"about": "Its own lines are of a hole on one atom near the clean slab's middle, which is only 5 Å under its outermost atoms, moved by their initial-state shifts to the mean of that element's atoms there.", "binding_energy_eV": {"Si 2p3/2": {"r²SCAN": 105.53, "HSE06": 105.56, "PBEsol": 105.57}, "C 1s": {"r²SCAN": 287.81, "HSE06": 287.9, "PBEsol": 288.1}}, "standard_deviation_of_those_atoms'_levels_in_r²SCAN_eV": {"Si": 0.1, "C": 0.08}, "electronic_permittivity_in_the_slab's_middle_in_r²SCAN": 7.4, "change_of_the_vacuum_level_from_the_clean_face's_in_r²SCAN_eV": -1.48}, "lines": [{"line": "Si 2p3/2", "atom": "Si1", "which_is": "Si in C4H12NSi, bonded to 2 C and N, and to C of the surface", "atoms_like_it_with_itself": 1, "bond_lengths_ang": {"C": [1.87, 1.87], "N": [1.9], "surface C": [1.88]}, "height_over_the_clean_face's_outermost_heavy_atom_ang": 1.8, "binding_energy_eV": {"r²SCAN": 106.82, "HSE06": 106.86, "PBEsol": 106.76}, "shifts": [{"from": "the substrate's own line", "eV": {"r²SCAN": 1.28, "HSE06": 1.29, "PBEsol": 1.19}, "initial-state_part_in_r²SCAN_eV": 0.72, "final-state_part_in_r²SCAN_eV": 0.56}, {"from": "free SiMe3(NMe2)'s Si bonded to N and 3 C", "eV": {"r²SCAN": 0.96, "HSE06": 0.98, "PBEsol": 0.9}, "initial-state_part_in_r²SCAN_eV": 2.66, "final-state_part_in_r²SCAN_eV": -1.7}], "in_r²SCAN": {"bader_charge_without_and_with_the_hole_e": [2.79, 1.81], "species'_gain_of_bader_electrons_with_the_hole": 0.73, "correction_for_the_hole's_images_already_included_eV": 3.26}}, {"line": "N 1s", "atom": "N2", "which_is": "N in C4H12NSi, bonded to 2 C and Si, and to Si of the surface", "atoms_like_it_with_itself": 1, "bond_lengths_ang": {"C": [1.5, 1.51], "Si": [1.9], "surface Si": [1.93]}, "height_over_the_clean_face's_outermost_heavy_atom_ang": 1.7, "binding_energy_eV": {"r²SCAN": 405.6, "HSE06": 405.65, "PBEsol": 405.68}, "shifts": [{"from": "free SiMe3(NMe2)'s N bonded to 2 C and Si", "eV": {"r²SCAN": 1.86, "HSE06": 1.89, "PBEsol": 1.8}, "initial-state_part_in_r²SCAN_eV": 3.75, "final-state_part_in_r²SCAN_eV": -1.89}], "in_r²SCAN": {"bader_charge_without_and_with_the_hole_e": [-1.61, -1.39], "species'_gain_of_bader_electrons_with_the_hole": 0.23, "correction_for_the_hole's_images_already_included_eV": 3.26}}, {"line": "C 1s", "atom": "C3", "which_is": "C in CH3, bonded to 3 H, and to Si of the surface", "atoms_like_it_with_itself": 1, "bond_lengths_ang": {"H": [1.09, 1.09, 1.09], "surface Si": [1.88]}, "height_over_the_clean_face's_outermost_heavy_atom_ang": 1.7, "binding_energy_eV": {"r²SCAN": 288.8, "HSE06": 288.8, "PBEsol": 288.86}, "shifts": [{"from": "the substrate's own line", "eV": {"r²SCAN": 0.99, "HSE06": 0.9, "PBEsol": 0.76}, "initial-state_part_in_r²SCAN_eV": -0.19, "final-state_part_in_r²SCAN_eV": 1.18}, {"from": "free SiMe3(NMe2)'s C bonded to 3 H and Si", "eV": {"r²SCAN": -0.87, "HSE06": -0.9, "PBEsol": -0.88}, "initial-state_part_in_r²SCAN_eV": 0.89, "final-state_part_in_r²SCAN_eV": -1.76}], "in_r²SCAN": {"bader_charge_without_and_with_the_hole_e": [-0.66, -1.43], "species'_gain_of_bader_electrons_with_the_hole": 0.24, "correction_for_the_hole's_images_already_included_eV": 3.18}}, {"line": "C 1s", "atom": "C4", "which_is": "C in C4H12NSi, bonded to 3 H and N", "atoms_like_it_with_itself": 2, "bond_lengths_ang": {"H": [1.09, 1.09, 1.09], "N": [1.5]}, "height_over_the_clean_face's_outermost_heavy_atom_ang": 2.2, "binding_energy_eV": {"r²SCAN": 291.17, "HSE06": 291.19, "PBEsol": 291.11}, "shifts": [{"from": "the substrate's own line", "eV": {"r²SCAN": 3.36, "HSE06": 3.3, "PBEsol": 3.01}, "initial-state_part_in_r²SCAN_eV": 1.92, "final-state_part_in_r²SCAN_eV": 1.44}, {"from": "free SiMe3(NMe2)'s C bonded to 3 H and N", "eV": {"r²SCAN": 0.01, "HSE06": 0.02, "PBEsol": -0.03}, "initial-state_part_in_r²SCAN_eV": 1.74, "final-state_part_in_r²SCAN_eV": -1.73}], "in_r²SCAN": {"bader_charge_without_and_with_the_hole_e": [0.19, -0.82], "species'_gain_of_bader_electrons_with_the_hole": 0.21, "range_of_the_like_atoms'_initial-state_shifts_from_this_one_eV": [0.0, 0.12], "correction_for_the_hole's_images_already_included_eV": 3.3}}, {"line": "C 1s", "atom": "C5", "which_is": "C in C4H12NSi, bonded to 3 H and Si", "atoms_like_it_with_itself": 2, "bond_lengths_ang": {"H": [1.09, 1.09, 1.09], "Si": [1.87]}, "height_over_the_clean_face's_outermost_heavy_atom_ang": 3.1, "binding_energy_eV": {"r²SCAN": 290.05, "HSE06": 290.07, "PBEsol": 290.07}, "shifts": [{"from": "the substrate's own line", "eV": {"r²SCAN": 2.25, "HSE06": 2.18, "PBEsol": 1.97}, "initial-state_part_in_r²SCAN_eV": 0.7, "final-state_part_in_r²SCAN_eV": 1.55}, {"from": "free SiMe3(NMe2)'s C bonded to 3 H and Si", "eV": {"r²SCAN": 0.38, "HSE06": 0.38, "PBEsol": 0.33}, "initial-state_part_in_r²SCAN_eV": 1.78, "final-state_part_in_r²SCAN_eV": -1.4}], "in_r²SCAN": {"bader_charge_without_and_with_the_hole_e": [-0.71, -1.42], "species'_gain_of_bader_electrons_with_the_hole": 0.21, "correction_for_the_hole's_images_already_included_eV": 3.51}}, {"line": "Si 2p3/2", "atom": "Si6", "which_is": "surface Si bonded to 3 C, and to C of the species", "atoms_like_it_with_itself": 1, "bond_lengths_ang": {"C": [1.83, 1.92, 1.93], "species C": [1.88]}, "height_over_the_clean_face's_outermost_heavy_atom_ang": 0.1, "binding_energy_eV": {"r²SCAN": 105.39, "HSE06": 105.41, "PBEsol": 105.42}, "shifts": [{"from": "the substrate's own line", "eV": {"r²SCAN": -0.14, "HSE06": -0.16, "PBEsol": -0.14}, "initial-state_part_in_r²SCAN_eV": -0.37, "final-state_part_in_r²SCAN_eV": 0.23}], "in_r²SCAN": {"bader_charge_without_and_with_the_hole_e": [2.76, 1.7], "correction_for_the_hole's_images_already_included_eV": 3.0}}, {"line": "C 1s", "atom": "C7", "which_is": "surface C bonded to 3 Si, and to Si of the species", "atoms_like_it_with_itself": 1, "bond_lengths_ang": {"Si": [1.84, 1.93, 1.95], "species Si": [1.88]}, "height_over_the_clean_face's_outermost_heavy_atom_ang": 0.1, "binding_energy_eV": {"r²SCAN": 288.59, "HSE06": 288.7, "PBEsol": 288.82}, "shifts": [{"from": "the substrate's own line", "eV": {"r²SCAN": 0.78, "HSE06": 0.8, "PBEsol": 0.72}, "initial-state_part_in_r²SCAN_eV": 0.71, "final-state_part_in_r²SCAN_eV": 0.07}], "in_r²SCAN": {"bader_charge_without_and_with_the_hole_e": [-2.73, -2.37], "correction_for_the_hole's_images_already_included_eV": 3.02}}, {"line": "Si 2p3/2", "atom": "Si8", "which_is": "surface Si bonded to 3 C, and to N of the species", "atoms_like_it_with_itself": 1, "bond_lengths_ang": {"C": [1.78, 1.82, 1.9], "species N": [1.93]}, "height_over_the_clean_face's_outermost_heavy_atom_ang": -0.1, "binding_energy_eV": {"r²SCAN": 105.65, "HSE06": 105.7, "PBEsol": 105.66}, "shifts": [{"from": "the substrate's own line", "eV": {"r²SCAN": 0.12, "HSE06": 0.13, "PBEsol": 0.09}, "initial-state_part_in_r²SCAN_eV": -0.05, "final-state_part_in_r²SCAN_eV": 0.17}], "in_r²SCAN": {"bader_charge_without_and_with_the_hole_e": [2.81, 2.03], "correction_for_the_hole's_images_already_included_eV": 2.98}}], "agreement_of_the_functionals": {"shifts_whose_sign_they_agree_on": 10, "shifts_whose_sign_they_disagree_on": 0, "other_shifts_within_0.1_eV_of_zero_in_one_or_more": 2, "their_mean_span": "0.12 eV, or 11% of the shifts' mean size"}, "clean_face's_top_atoms'_binding_energies_in_r²SCAN_eV": ["C bonded to 3 Si, 0.0 Å deep: 287.25", "Si bonded to 3 C, 0.3 Å deep: 105.29", "Si bonded to 4 C, 1.5 Å deep: 105.42", "C bonded to 4 Si, 1.5 Å deep: 287.97"], "structure": {"about": "In Å, with z along the outward normal. The atoms with lines are numbered, and the rest of the species and the slab's nearest atoms follow.", "cell_ang": [[10.652, 0.0, 0.0], [0.0, 10.068, 0.0], [0.0, 0.0, 24.0]], "atoms": ["Si1 0.00 0.00 0.00", "N2 0.05 -1.90 -0.06", "C3 1.30 3.22 -0.11", "C4 -1.20 -2.52 0.47", "C5 1.18 0.41 1.39", "Si6 0.45 2.64 -1.68", "C7 0.49 0.71 -1.67", "Si8 0.57 -2.50 -1.81", "H 2.24 0.30 1.13", "H 1.02 1.44 1.70", "H 0.97 -0.22 2.25", "H 0.56 3.21 0.70", "H 1.62 4.25 -0.24", "H 2.16 2.62 0.17", "C -1.68 0.54 0.60", "H -2.51 -0.09 0.28", "H -1.86 1.56 0.24", "H -1.71 0.56 1.69", "C 1.14 -2.46 0.82", "H -2.05 -2.29 -0.17", "H -1.39 -2.16 1.49", "H -1.05 -3.60 0.51", "H 2.09 -1.99 0.60", "H 1.22 -3.53 0.59", "H 0.86 -2.33 1.86", "C 0.46 -4.27 -1.80", "C 2.22 -1.75 -1.91", "C -1.26 3.28 -1.84", "Si 2.14 -0.03 -2.06", "C -0.42 -1.79 -3.27", "C 1.35 3.22 -3.28", "Si -0.42 0.08 -3.28", "C -3.14 -1.72 -1.91", "Si -3.30 0.01 -2.09", "Si -1.12 5.01 -2.03", "C 4.07 3.31 -1.87", "Si 1.34 -4.95 -3.26", "Si 3.14 -2.42 -3.33", "Si 0.48 -2.44 -4.85", "Si -2.17 2.64 -3.28", "Si 3.12 2.64 -3.31", "Si -2.17 -2.42 -3.31", "C -2.16 0.75 -3.32", "Si 0.47 2.61 -4.83", "C 3.15 0.76 -3.35", "C 0.48 0.72 -4.83", "C -4.87 0.76 -1.77", "Si -4.70 -2.54 -2.04", "Si 4.22 5.04 -2.07"]}, "run_times": ["the ground state of a slab in VASP, in PBEsol and then r²SCAN, with its answer to a field (134 atoms): 1,240 s on 16 vCPUs (AMD EPYC).", "the ground state of a slab in VASP, in PBEsol and then r²SCAN and then HSE06 (134 atoms): 1,199 s on 16 vCPUs (Intel Xeon).", "a core hole of a slab in VASP, in PBEsol and then r²SCAN, 8 runs (134 atoms): 355 to 598 s each on 16 vCPUs (AMD EPYC, Intel Xeon).", "a core hole of a slab in VASP, in PBEsol and then r²SCAN and then HSE06, 8 runs (134 atoms): 591 to 1,133 s each on 16 vCPUs (AMD EPYC, Intel Xeon)."]}